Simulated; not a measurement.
{"step": "SiH3SiHSiH3* → SiH3SiH* + SiH3*", "face": "NiSi(010)", "about": "Part of a network of reactions for the thermal atomic layer deposition of NiSi on itself. The slab was cut from the crystal at rev-vdW-DF2's lattice (a = 5.156, b = 3.364, c = 5.600 Å), and is 6.7 Å thick, with its lowest 40% of atoms held and Ni and Si outermost. In rev-vdW-DF2 its surface energy is 16% above that of the lowest face that was tried, (111), at chemical potentials midway between those of the film's equilibria with its two neighbouring solids. In rev-vdW-DF2's tests of this slab with Cl, CO and an adatom, a finer k-mesh than the energies' moved an energy of adsorption by up to 0.01 eV (0.9%), a wider cell (where the site was the same) by 0.05 eV (3.9%), and more held layers by 0.03 eV (2.3%), where the percentages are of those energies' mean size. Large adsorbates in the wide cell also shift the top atoms sideways, by up to 0.5 Å, which those tests don't cover. ", "method": "Plane-wave PAW DFT in our DFT code. rev-vdW-DF2 made the structures and vibrations, from starts that learned potentials proposed, and r²SCAN+rVV10, optB88-vdW and RPBE are single points on those structures. optB88-vdW is close kin to rev-vdW-DF2, so their agreement shows little, and RPBE has no dispersion, so it binds large fragments too weakly. A star marks what is adsorbed. Each fragment is alone in its cell on a clean face, where a film that grows is crowded and rough. Energies are electronic, with no zero-point energy unless they say so. The slab is Ni40Si40, with its lowest 32 atoms held, in a cell of 1.16 nm² by 25 Å, with a dipole correction. Its k-mesh is 2×2 shifted for structures and 3×3 shifted for energies, which are extrapolated from a Gaussian smearing of 0.2 eV. Each energy had a search for lower electronic states. rev-vdW-DF2's also tested for a magnet, and the other methods have spin only where it found one. Wavenumbers are with the slab held still, so by the reduced mass the stretch of a bond to one of its atoms is too low, by up to about half where that atom is much the lighter. Reactants and products are each at their lowest found, and apart, from runs that aren't among those timed here. Atoms count as bonded within 1.22 times the sum of their covalent radii plus 0.1 Å, and hollows of different stacking aren't told apart.", "search": "The learned potential PET-MAD began 18 scans and 40 guesses with the bonds half made, and refined the lowest, which it also tried at 24 other places. Another learned potential climbed from 32 copies of the lowest tops. A second search began from a low pose of SiH3SiHSiH3* that DFT had relaxed. DFT tried 4 of the lowest paths, and a lower one may exist. Moves between sites and conformers are taken to be faster than the step. One calculator jumped between all these structures, which is the likely cause of any warning on its trajectory's energy.", "known_errors": ["Against 15 barriers of small molecules on Ru, Rh, Ir and NiAl, derived from measurements (three are those of functionals that match molecular beams, one of them RPBE), the mean absolute error was 0.41 eV (46% of the mean size) in rev-vdW-DF2, 0.50 (55%) in r²SCAN+rVV10, 0.35 (39%) in optB88-vdW and 0.16 (18%) in RPBE. On average rev-vdW-DF2 put the 7 from the gas 0.56 eV (77%) too low, the 5 splittings on the surface 0.29 eV (31%) too low and the 3 recombinations 0.28 eV (22%) too high. In rev-vdW-DF2, 29 differences between them of over 0.2 eV (0.87 on average) were 58% off, and 86% had the right sign. So rev-vdW-DF2 missed our pass mark (0.2 eV and 25%, with differences under 50% off and 85% right in sign). RPBE met it. Trends between faces are barely tested. No measured case had a halogen, a precursor or a large ligand, or was on Mo or a silicide.", "A random 162 steps were searched again on PET-MAD alone, about three times as hard and from another seed. In rev-vdW-DF2 its top was over 0.1 eV lower (about 14% of a typical barrier) in 24, and that much higher in 11. Only 10 of the lower ones were converged saddles that lead to the products, and those were at most 0.5 eV lower.", "As a test of the program alone, VASP made r²SCAN+rVV10 single points on the same structures for 1099 steps of smaller fragments without spin. Its barriers differed from our DFT code's by a mean 0.004 eV (0.6% of their mean size), and by at most 0.03."], "outcome": "The top is a saddle that was converged on DFT's forces, with a negative curvature along its mode. DFT relaxations from its two sides gave the structures before and after it. Those could stop at 0.05 eV/Å, so either may be a shelf and no true minimum.", "top_above_the_reactants_eV": {"rev-vdW-DF2": 0.24, "r²SCAN+rVV10": 0.35, "optB88-vdW": 0.19, "RPBE": 0.23, "range": "0.16 eV, 63% of their mean size (0.16 eV without RPBE)"}, "rates": {"about": "By transition-state theory, at kT/h over the highest in free energy of the top and the two sides, with no tunnelling, diffusion or count of equivalent paths. Where two fragments meet, a constant is per site, and is to be multiplied by both coverages. The adsorbate's atoms vibrate harmonically on a rigid slab, with imaginary modes and those under 50 cm⁻¹ raised to that, which understates the entropy of what is loosely bound.", "°C": [200, 300, 400], "forward": {"rev-vdW-DF2_zero_point_change_to_the_top_eV": -0.01, "rev-vdW-DF2_prefactor_over_the_top_at_300_°C_per_s": "1.2e+13", "log10_rate_constant_per_s": {"rev-vdW-DF2": [10.5, 11.0, 11.3], "r²SCAN+rVV10": [9.4, 10.1, 10.6], "optB88-vdW": [11.1, 11.5, 11.7], "RPBE": [10.6, 11.1, 11.4], "range": [1.7, 1.4, 1.1], "range_without_RPBE": [1.7, 1.4, 1.1]}}, "backward": {"rev-vdW-DF2_zero_point_change_to_the_top_eV": -0.01, "rev-vdW-DF2_prefactor_over_the_top_at_300_°C_per_s": "1.1e+13", "log10_rate_constant_per_s": {"rev-vdW-DF2": [5.1, 6.6, 7.6], "r²SCAN+rVV10": [3.6, 5.3, 6.4], "optB88-vdW": [6.1, 7.3, 8.2], "RPBE": [5.3, 6.7, 7.7], "range": [2.5, 2.0, 1.8], "range_without_RPBE": [2.5, 2.0, 1.8]}}}, "in_rev-vdW-DF2": {"apart": {"SiH3SiHSiH3*": "Si to 1 Ni and 1 Si; H to 1 Si; Si to 2 Ni and 1 Si; Si to 2 Ni; H to 1 Ni", "SiH3*": "Si to 1 Ni and 1 Si; H to 1 Ni", "SiH3SiH*": "Si to 1 Ni and 2 Si; Si to 2 Ni; H to 1 Ni"}, "along_the_path": {"before": {"eV_against_the_top_on_the_structures_mesh": -0.21, "parting_Si1–Si5_Å": 2.89, "bonded": "Si to 1 Ni and 1 Si; H to 1 Si; Si to 2 Ni and 1 Si; Si to 2 Ni; H to 1 Ni"}, "top": {"eV_against_the_top_on_the_structures_mesh": 0.0, "parting_Si1–Si5_Å": 3.26, "bonded": "Si to 1 Ni and 1 Si; Si to 2 Ni and 1 Si; Si to 2 Ni; H to 1 Ni"}, "after": {"eV_against_the_top_on_the_structures_mesh": -0.66, "parting_Si1–Si5_Å": 5.25, "bonded": "Si to 1 Ni and 1 Si; H to 1 Ni (×2); Si to 2 Ni and 1 Si; Si to 2 Ni"}}, "at_the_top": {"bonds_to_the_slab_Å": {"Si1–Si(s)": [2.54], "Si1–Ni(s)": [2.55], "Si5–Ni(s)": [2.23, 2.25], "Si5–Si(s)": [2.34], "Si7–Ni(s)": [2.27, 2.41], "H10–Ni(s)": [1.67]}, "own_bonds_Å": {"Si1–H2": 1.5, "Si1–H3": 1.49, "Si1–H4": 1.51, "Si5–H6": 1.51, "Si7–H8": 1.5, "Si7–H9": 1.5, "Si7–H10": 1.65}, "bader_charge_e": 0.41, "bader_charges_e": {"Si1": 1.92, "Si5": 0.96, "Si7": 1.86}, "work_function_eV": {"clean": 5.01, "with_it": 4.96}, "d_band_centre_of_the_bonded_atoms_when_clean_eV": -1.77, "largest_move_of_a_slab_atom_Å": 1.36, "wavenumbers_cm-1": "88i 73 98 168 212 215 225 287 295 334 352 422 460 469 507 595 613 741 810 886 896 902 1240 1399 2063 2070 2092 2096 2116 2139", "structure_Å": "Si1 0.00 0.00 2.21; H2 -0.07 1.43 2.66; H3 0.91 -0.77 3.12; H4 -1.39 -0.53 2.43; Si5 2.74 1.59 1.40; H6 2.76 1.36 2.89; Si7 2.02 4.38 2.03; H8 3.33 4.79 2.64; H9 1.12 3.94 3.15; H10 1.29 5.83 1.78; Si(s) -0.05 -1.18 -0.05; Ni(s) 1.21 0.62 0.05; Si(s) 4.83 1.74 0.38; Ni(s) 1.85 3.18 0.12; Ni(s) 1.42 5.71 0.12"}}, "doubts": ["Some of these results are doubtful; see the notes after them."], "notes_on_the_results": {"doubts": ["SiH3SiHSiH3* moves an atom of the slab by 1.35 Å, so it doesn't simply lie on the face as that was cut.", "SiH3* has a pose 0.10 eV lower in rev-vdW-DF2 that counts as broken, though its Si–H distance is only 2.08 Å, so its energy depends on where a bond is taken to end.", "The top moves an atom of the slab by 1.36 Å, so it doesn't simply lie on the face as that was cut."]}, "run_times": ["a search for a fragment's poses with the learned potential PET-MAD (90 atoms): 788 s on 16 vCPUs (Intel Xeon).", "a search for a step's saddles with the learned potential PET-MAD, 2 runs (90 atoms): 1,391 to 2,089 s each on 16 vCPUs (Intel Xeon).", "rev-vdW-DF2 search for a saddle and its ends in our DFT code, with the learned potential PET-MAD choosing the steps, 6 runs (90 atoms): 193 to 1,234 s each on 16 vCPUs (AMD EPYC, Intel Xeon).", "rev-vdW-DF2 relaxation of a slab in our DFT code (80 atoms): 40 s on 16 vCPUs (Intel Xeon).", "rev-vdW-DF2 single point on a slab in our DFT code, with a search for lower electronic states, 3 runs (80 to 90 atoms): 38 to 545 s each on 16 vCPUs (AMD EPYC, Intel Xeon).", "r²SCAN+rVV10 single point on a slab in our DFT code, with a search for lower electronic states, 2 runs (80 to 90 atoms): 194 to 477 s each on 16 vCPUs (Intel Xeon).", "optB88-vdW single point on a slab in our DFT code, with a search for lower electronic states, 2 runs (80 to 90 atoms): 35 to 101 s each on 16 vCPUs (AMD EPYC).", "RPBE single point on a slab in our DFT code, with a search for lower electronic states, 2 runs (80 to 90 atoms): 28 to 35 s each on 16 vCPUs (AMD EPYC).", "searches for saddles and their ends with a learned potential, and not DFT (90 atoms): 22 s on one shared H100.", "rev-vdW-DF2 force constants of an adsorbate by finite differences in our DFT code, 2 runs (90 atoms): 327 to 348 s each on 16 vCPUs (AMD EPYC)."]}